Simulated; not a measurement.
{"formula": "Y3Ga3Ge", "space_group": "Imm2", "property": "magnetic moments under pressure", "method": {"name": "r²SCAN, from cells of slightly less and more volume with the shape and atoms relaxed, at 0 K", "program": "dft", "known_error": "In our tests of r²SCAN on three strongly magnetic metals, the net moment's fall with pressure was within 12% of the measured one in two of them, but three times too small in YFe₂, and in 29 crystals whose d ln m/d ln V was 1 or more, another meta-GGA found no magnetic order in half, and typically differed by a factor of two in the rest."}, "caution": "The crystal's structure or ground state is in some doubt; see the notes after the results.", "structure": {"cell": {"a": 4.068, "b": 4.246, "c": 18.172}, "sites": [["Y", "2a", 0, 0, 0], ["Y", "2a", 0, 0, 0.3698], ["Y", "2b", 0, 0.5, 0.684], ["Ga", "2a", 0, 0, 0.537], ["Ga", "2a", 0, 0, 0.8301], ["Ga", "2b", 0, 0.5, 0.2528], ["Ge", "2b", 0, 0.5, 0.119]], "relaxed_in": "r²SCAN", "starting_structure": "a calculated one from the Alexandria database"}, "values": {"log_moment_slope_with_log_volume": -1.55, "hydrostatic_bulk_modulus_GPa": 76.5}, "ground_state": {"method": "r²SCAN", "program": "dft", "energy_above_hull_meV_per_atom": 54, "magnetic_order": "ferromagnetic", "kind_of_order_is_decided_in_this_method": false}, "notes_on_the_results": {"notes": ["With 2% less and more volume (steps of 0.02 in ln V), and the shape and atoms relaxed, in the same magnetic order, the pressure changes by +1.59 and −1.47 GPa, which is a bulk modulus of 76.5 GPa. Each 1% of volume changes a by 0.28%, b by 0.45% and c by 0.27%.", "The integral of the spin density's size, which is 0.11 μB per atom, changes by +3.03% when squeezed and by −3.16% when stretched, so d ln m/d ln V is −1.55. The net moment changes by +0.020 and −0.021 μB per formula unit.", "The remaining notes are on the crystal's structure and ground state.", "The magnetic order is undecided, since a rougher run with opposed spins, which are slight within the atomic spheres, ended near or below parallel spins and wasn't followed up. DFT often gives a metal weak moments that the real one lacks, so this one's may not be real."]}, "run_times": {"this_property": ["r²SCAN relaxation in a fixed cell, 6 runs (7 atoms, 576 k-points, spin-polarised): from 26 s (2 steps) to 1.9 min (4 steps) on 16 vCPUs, summing to 6.1 min."]}}